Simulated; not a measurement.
{"formula": "Y5Ir19P12", "space_group": "P-62m", "property": "Mössbauer parameters", "of": {"nucleus": "193Ir"}, "method": {"name": "r²SCAN", "program": "dft", "known_error": "These runs use's own PAW data, which differ from the ground state's."}, "notes": ["Spin–orbit coupling is left out, which can move the gradients at and beside Ir. In our tests it moved some heavy elements' by next to nothing, and Bi's in Bi₂Se₃ by over half."], "structure": {"cell": {"a": 12.623, "c": 3.965}, "sites": [["Y", "2c", "1/3", "2/3", 0], ["Y", "3g", 0.1828, 0, 0.5], ["Ir", "1a", 0, 0, 0], ["Ir", "3f", 0.5346, 0, 0], ["Ir", "3g", 0.7138, 0, 0.5], ["Ir", "6j", 0.1808, 0.8054, 0], ["Ir", "6k", 0.1332, 0.4938, 0.5], ["P", "3f", 0.3559, 0, 0], ["P", "3f", 0.8216, 0, 0], ["P", "6k", 0.1709, 0.6882, 0.5]], "relaxed_in": "r²SCAN", "starting_structure": "a guess, made by putting other elements into another crystal's structure, and relaxing or resizing it with learned potentials"}, "values": {"sites": {"Ir1": {"isomer_shift_mm_per_s": 0.74, "quadrupole_splitting_mm_per_s": 4.46, "Vzz_1e21_V_per_m2": 28.9, "asymmetry": 0, "Vzz_axis": "along c"}, "Ir2": {"isomer_shift_mm_per_s": -1.84, "quadrupole_splitting_mm_per_s": -1.51, "Vzz_1e21_V_per_m2": -9.09, "asymmetry": 0.7, "Vzz_axis": "at right angles to c (towards a neighbouring P)"}, "Ir3": {"isomer_shift_mm_per_s": -0.6, "quadrupole_splitting_mm_per_s": -1.08, "Vzz_1e21_V_per_m2": -6.79, "asymmetry": 0.45, "Vzz_axis": "at right angles to c"}, "Ir4": {"isomer_shift_mm_per_s": -0.77, "quadrupole_splitting_mm_per_s": -1.62, "Vzz_1e21_V_per_m2": -10.4, "asymmetry": 0.24, "Vzz_axis": "at right angles to c"}, "Ir5": {"isomer_shift_mm_per_s": -0.71, "quadrupole_splitting_mm_per_s": 1.15, "Vzz_1e21_V_per_m2": 7.42, "asymmetry": 0.23, "Vzz_axis": "along c"}}, "mean_isomer_shift_mm_per_s": -0.81}, "ground_state": {"method": "r²SCAN", "program": "dft", "energy_above_hull_meV_per_atom": 18, "magnetic_order": "none"}, "notes_on_the_results": {"notes": ["The parameters are for atoms at rest. Velocities are for the γ ray of 73 keV. The splitting has the sign of eQVzz, for the ground level's tabulated quadrupole moment Q of +751 mb (Stone, IAEA, INDC(NDS)-0833, 2021). A site's number counts its element's sites in the structure's order.", "By Löwdin's projections in the DFT code, Ir1's d orbitals hold 8.12 electrons, and dxy + dx²−y² − (dxz + dyz)/2 − dz² is −0.22, with z along the axis of Vzz; Ir2's d orbitals hold 8.10 electrons, and dxy + dx²−y² − (dxz + dyz)/2 − dz² is +0.06, with z along the axis of Vzz; Ir4's d orbitals hold 8.08 electrons, and dxy + dx²−y² − (dxz + dyz)/2 − dz² is −0.11, with z along the axis of Vzz. These counts move charge from anions to cations, so they compare only between sites with like neighbours, and to about 0.03 electron. A positive imbalance makes Vzz more positive, but uneven p orbitals, which aren't counted, often outweigh it.", "The isomer shift is against Ir metal, from the density at the nucleus by a straight line that is fitted to the measured shifts of 7 sites. So few sites make the known error itself unsure, and five of them are complex ions, which we calculated in salts of our own choice."]}, "run_times": {"this_property": ["r²SCAN single point with electric field gradients (36 atoms, 208 k-points): 3.4 min on 4 vCPUs (Intel Xeon).", "r²SCAN single point with electric field gradients on a coarser k-mesh as a check (36 atoms, 176 k-points): 3.9 min on 4 vCPUs (Intel Xeon).", "r²SCAN single point (36 atoms, 208 k-points): 1.9 min on 16 vCPUs (Intel Xeon).", "Together these used 60 vCPU-minutes."]}}